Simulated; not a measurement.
{"material": "PdBi₂ on Si(001)", "family": "metallic compounds on silicon and germanium", "design": {"semiconductor": "Si", "face": "(001)", "contact": "PdBi2"}, "name": "PdBi₂ on Si(001)", "semiconductor": "Si", "semiconductor_face": "(001)", "contact": "PdBi2", "contact_structure": "relaxed from COD 9012855", "contact_space_group": "C2/m", "spin": "none, so any magnetic order is left out", "terminating_element": null, "segregated_element": null, "method": "Periodic cells of alternating semiconductor and contact, each with two interfaces and its own orientation of the contact, which takes the strain. The learned potential PET-MAD chose each cell's endings and arrangement. Our DFT code then relaxed all but the semiconductor's middle in r²SCAN (PAW, 480 eV). A barrier joins r²SCAN's Fermi level to the bulk's HSE06 band edges through the electrostatic potential in that middle, with spin–orbit coupling in the valence edge. It and the interface energy are means of the cell's two interfaces. The interface energy is against the bulk semiconductor and the strained contact, whose strain energy is the learned potential's, at the chemical potentials given, which are in the middle of any range that is left free, and against the pure element for any added atoms. That with no reservoir has each cell at the potentials that favour it least, of those that the two crystals allow. A relaxation has settled once its forces are under 0.12 eV/Å and the next step promises under 0.03 eV, or once they are under 0.35 eV/Å and two steps have gained under 0.03 eV.", "check_against_measurements": {"summary": "This method failed its comparison with measurements on such contacts. Against published barriers of 12 compound contacts on Si and Ge, half of them sputtered nitrides and most with one reading, it was 0.30 eV off (root mean square). The difference between two contacts was 0.36 eV off, which is worse than the 0.26 eV of predicting none, and had the right sign in only 7 of 18 pairs that differ by 0.2 eV or more. Three of the nitrides, including the worst miss, had an amorphous layer at the interface, which the calculation lacks, but it fails without them too. SiGe and interface energies are unchecked. So these values are this method's, and aren't known to be a real contact's.", "properties": {}}, "notes": ["every interface is clean and at 0 K; the search lets the outer 3 to 4 Å of each crystal mix, which for a reactive metal can take up most or all of the contact, as that may be only 11 Å thick", "the search is short and can miss the lowest arrangement, and the barriers have no image lowering or band bending", "the k-mesh is shifted to leave out the zone's centre, so states at a band's very edge aren't sampled; a negative barrier means that the Fermi level lies in the band, and its size is rough", "VASP supplied the band edges' small steps from the k-mesh to the true extrema, and the spin–orbit shift"], "caution": "Some of these results are doubtful; see the notes after them.", "electron_barrier_eV": 0.62, "hole_barrier_eV": 0.5, "hse06_band_gap_eV": 1.12, "interface_energy_J_per_m2": 0.52, "interface_energy_with_no_reservoir_J_per_m2": 0.75, "values_are": "means over the cells", "cells_without_a_result": 0, "barrier_standard_error_eV": 0.07, "barrier_standard_error_is": "from the 0.14 eV by which such a contact's cells usually scatter", "chemical_potentials_against_the_elements_eV": {"Si": 0.0, "Pd": -0.3, "Bi": -0.15}, "cells": [{"contact_face": "(100)", "contact_strains_percent": [1.1, -4.9], "area_angstrom2": 118.4, "formula": "Bi40Pd34Si144", "electron_barrier_eV": 0.57, "hole_barrier_eV": 0.55, "interface_energy_J_per_m2": 0.42, "rough_electron_barriers_at_the_semiconductors_upper_and_lower_faces_from_the_field_in_its_middle_eV": [0.63, 0.51], "depth_of_the_deepest_atom_whose_bonding_differs_from_the_bulks_angstrom": 4.1, "k_mesh": [6, 2, 1], "largest_force_eV_per_angstrom": 0.109, "relaxation_settled": true, "thickest_mixed_layer_angstrom": 1.5, "contact_atoms": 74, "contact_atoms_over_3.6_angstrom_from_the_semiconductors": 38, "structure_from_the_learned_potential": {"lattice_angstrom": [[3.846, 3.846, 0.0], [-15.386, 15.386, 0.0], [3.556, -4.347, 39.075]], "species": ["Bi", "Bi", "Bi", "Bi", "Bi", "Bi", "Bi", "Bi", "Bi", "Bi", "Pd", "Pd", "Pd", "Pd", "Pd", "Pd", "Pd", "Pd", "Pd", "Pd", "Si", "Si", "Si", "Si", "Pd", "Si", "Si", "Si", "Si", "Pd", "Si", "Si", "Si", "Si", "Si", "Si", "Si", "Si", "Si", "Si", "Si", "Si", "Si", "Si", "Si", "Si", "Si", "Si", "Si", "Si", "Si", "Si", "Si", "Si", "Si", "Si", "Si", "Si", "Si", "Si", "Si", "Si", "Si", "Si", "Si", "Si", "Si", "Si", "Si", "Si", "Si", "Si", "Si", "Si", "Si", "Si", "Si", "Si", "Si", "Si", "Si", "Si", "Si", "Si", "Si", "Si", "Si", "Si", "Si", "Si", "Si", "Si", "Si", "Si", "Si", "Si", "Si", "Si", "Si", "Si", "Si", "Si", "Si", "Si", "Si", "Si", "Si", "Si", "Si", "Si", "Si", "Si", "Si", "Si", "Si", "Si", "Si", "Si", "Si", "Si", "Si", "Si", "Si", "Si", "Si", "Si", "Si", "Si", "Si", "Si", "Si", "Si", "Si", "Si", "Si", "Si", "Si", "Si", "Si", "Si", "Si", "Si", "Si", "Si", "Si", "Si", "Si", "Si", "Si", "Si", "Si", "Si", "Si", "Si", "Si", "Si", "Si", "Si", "Pd", "Si", "Si", "Si", "Si", "Pd", "Si", "Si", "Si", "Si", "Pd", "Pd", "Pd", "Pd", "Pd", "Pd", "Pd", "Pd", "Pd", "Pd", "Bi", "Bi", "Bi", "Bi", "Bi", "Bi", "Bi", "Bi", "Bi", "Bi", "Bi", "Bi", "Bi", "Bi", "Bi", "Bi", "Bi", "Bi", "Bi", "Bi", "Pd", "Pd", "Pd", "Pd", "Pd", "Pd", "Pd", "Pd", "Pd", "Pd", "Bi", "Bi", "Bi", "Bi", "Bi", "Bi", "Bi", "Bi", "Bi", "Bi"], "cartesian_positions_angstrom": [[-12.28, 12.782, -16.804], [-2.884, 10.466, -16.569], [-0.237, 0.429, -16.538], [0.354, 7.408, -16.349], [-12.109, 16.402, -15.965], [0.128, 3.867, -15.866], [-3.126, 6.845, -15.782], [-5.792, 13.49, -15.487], [-9.204, 13.686, -15.454], [-6.109, 9.697, -15.344], [-13.817, 14.073, -14.825], [-5.17, 5.298, -14.577], [-1.866, 1.947, -14.63], [1.078, 1.67, -14.356], [-1.004, 5.93, -14.254], [-11.164, 11.786, -14.224], [-4.059, 11.565, -14.176], [-7.813, 11.625, -14.068], [-3.958, 8.746, -13.838], [-11.287, 14.613, -13.84], [1.78, 3.741, -13.263], [-5.693, 7.223, -13.215], [-9.539, 16.032, -13.278], [-1.863, 3.979, -13.152], [-11.922, 17.377, -12.97], [-1.879, 7.586, -12.854], [-13.542, 15.376, -12.827], [-5.829, 12.288, -12.735], [-9.64, 10.809, -12.663], [-1.792, 1.836, -11.863], [-7.598, 7.665, -11.701], [-7.822, 15.452, -11.668], [-3.734, 3.873, -11.631], [0.017, 3.87, -11.617], [-3.871, 7.652, -11.592], [-7.711, 11.542, -11.529], [-11.54, 15.318, -11.52], [3.796, 3.92, -11.488], [-3.882, 9.614, -10.276], [-7.6, 9.57, -10.26], [-7.802, 13.514, -10.257], [-3.834, 5.751, -10.215], [0.007, 5.799, -10.208], [-11.549, 17.302, -10.21], [-11.488, 13.417, -10.182], [0.032, 2.014, -10.119], [-5.773, 13.465, -8.953], [-1.944, 9.619, -8.894], [-9.602, 17.305, -8.862], [-1.928, 5.798, -8.841], [-5.743, 9.618, -8.837], [-1.928, 1.948, -8.8], [-13.42, 17.301, -8.796], [-9.618, 13.454, -8.788], [-5.773, 11.565, -7.517], [-9.604, 11.5, -7.496], [-5.767, 7.685, -7.497], [-1.934, 7.72, -7.49], [-9.618, 15.396, -7.471], [-13.455, 15.366, -7.471], [-1.927, 3.879, -7.464], [1.934, 3.854, -7.46], [-3.85, 11.545, -6.137], [-7.685, 11.536, -6.131], [-3.858, 3.854, -6.121], [-3.853, 7.69, -6.123], [0.01, -0.001, -6.112], [0.001, 3.849, -6.116], [-7.683, 15.38, -6.126], [-11.535, 15.386, -6.112], [-7.693, 9.616, -4.76], [-7.693, 13.462, -4.76], [-3.846, 5.77, -4.76], [-3.846, 9.616, -4.76], [0.0, 1.923, -4.76], [0.0, 5.77, -4.76], [-11.539, 13.462, -4.76], [-11.539, 17.309, -4.76], [-1.923, 9.616, -3.4], [-5.77, 9.616, -3.4], [-1.923, 1.923, -3.4], [-1.923, 5.77, -3.4], [-13.462, 13.462, -3.4], [1.923, 1.923, -3.4], [-9.616, 9.616, -3.4], [-9.616, 13.462, -3.4], [-5.77, 7.693, -2.04], [-5.77, 11.539, -2.04], [-1.923, 3.846, -2.04], [-1.923, 7.693, -2.04], [-13.462, 15.386, -2.04], [1.923, 3.846, -2.04], [-9.616, 11.539, -2.04], [-9.616, 15.386, -2.04], [-3.846, 3.846, -0.68], [-3.846, 7.693, -0.68], [0.0, 0.0, -0.68], [0.0, 3.846, -0.68], [-7.693, 15.386, -0.68], [-11.539, 15.386, -0.68], [-7.693, 7.693, -0.68], [-7.693, 11.539, -0.68], [-3.846, 5.77, 0.68], [-3.846, 9.616, 0.68], [0.0, 1.923, 0.68], [0.0, 5.77, 0.68], [-11.539, 13.462, 0.68], [-11.539, 17.309, 0.68], [-7.693, 9.616, 0.68], [-7.693, 13.462, 0.68], [-1.923, 1.923, 2.04], [-1.923, 5.77, 2.04], [-13.462, 13.462, 2.04], [1.923, 1.923, 2.04], [-9.616, 9.616, 2.04], [-9.616, 13.462, 2.04], [-1.923, 9.616, 2.04], [-5.77, 9.616, 2.04], [-1.923, 3.846, 3.4], [-1.923, 7.693, 3.4], [-13.462, 15.386, 3.4], [1.923, 3.846, 3.4], [-9.616, 11.539, 3.4], [-9.616, 15.386, 3.4], [-5.77, 7.693, 3.4], [-5.77, 11.539, 3.4], [0.0, 0.0, 4.76], [0.0, 3.846, 4.76], [-7.693, 15.386, 4.76], [-11.539, 15.386, 4.76], [-7.693, 7.693, 4.76], [-7.693, 11.539, 4.76], [-3.846, 3.846, 4.76], [-3.846, 7.693, 4.76], [0.01, 1.925, 6.156], [-0.035, 5.768, 6.11], [-11.558, 13.477, 6.126], [-11.514, 17.303, 6.122], [-7.703, 9.613, 6.112], [-7.702, 13.46, 6.107], [-3.836, 5.779, 6.142], [-3.837, 9.607, 6.098], [-5.76, 9.535, 7.431], [-9.624, 13.513, 7.456], [-1.976, 1.963, 7.466], [-5.785, 5.79, 7.471], [-5.787, 13.457, 7.471], [-1.912, 5.805, 7.541], [-13.395, 17.294, 7.537], [-9.618, 17.302, 7.534], [-5.786, 11.432, 8.754], [-9.664, 11.608, 8.795], [1.899, 3.91, 8.835], [-1.945, 7.761, 8.875], [-2.058, 3.859, 8.876], [-5.837, 7.684, 8.872], [-9.507, 15.374, 8.892], [-13.39, 15.375, 8.953], [-11.703, 17.854, 9.771], [-0.039, 3.288, 9.994], [-7.708, 11.404, 10.084], [-0.02, 0.961, 10.198], [-3.852, 7.779, 10.241], [-5.77, 13.428, 10.219], [-3.963, 4.206, 10.321], [-7.82, 7.838, 10.295], [-11.394, 15.044, 10.325], [-7.604, 15.252, 10.38], [-9.684, 16.548, 11.142], [-5.91, 6.843, 11.29], [1.754, 4.241, 11.378], [-4.692, 9.64, 11.449], [-1.862, 3.573, 11.481], [-13.461, 15.674, 11.449], [-3.334, 6.007, 11.731], [-8.04, 13.121, 11.663], [-7.48, 9.83, 11.88], [-10.922, 13.284, 11.87], [-0.435, 5.975, 12.268], [-11.818, 17.71, 12.696], [0.027, 2.068, 12.919], [-5.769, 11.972, 12.918], [-2.647, 8.564, 13.049], [-9.118, 15.025, 13.411], [-9.313, 11.52, 13.618], [-6.011, 8.296, 13.788], [-12.461, 14.573, 13.962], [-3.072, 4.635, 14.216], [-4.366, 10.041, 15.993], [-7.545, 13.086, 15.973], [-10.658, 16.28, 16.214], [1.649, 3.822, 16.208], [-1.407, 6.767, 16.118], [-7.796, 9.676, 16.723], [-10.968, 12.782, 16.808], [-14.106, 15.898, 16.895], [-1.697, 3.371, 16.988], [-4.787, 6.503, 16.855], [-5.798, 11.692, 17.839], [-8.952, 14.765, 17.913], [-12.035, 17.876, 18.109], [0.194, 5.488, 18.087], [-2.824, 8.491, 17.871], [-5.632, 8.83, 18.34], [-8.689, 11.898, 18.3], [-11.866, 14.968, 18.437], [0.534, 2.664, 18.618], [-2.642, 5.641, 18.544], [-3.56, 10.768, 19.45], [-6.668, 13.919, 19.438], [-9.769, 16.93, 19.614], [2.461, 4.699, 19.648], [-0.707, 7.73, 19.645], [-7.003, 10.552, 20.203], [-10.139, 13.493, 20.211], [-13.167, 16.621, 20.426], [-1.028, 4.255, 20.451], [-4.017, 7.446, 20.31]]}, "structure_relaxed_in_r2scan": {"lattice_angstrom": [[3.846, 3.846, 0.0], [-15.386, 15.386, 0.0], [3.615, -4.264, 39.109]], "species": ["Bi", "Bi", "Bi", "Bi", "Bi", "Bi", "Bi", "Bi", "Bi", "Bi", "Pd", "Pd", "Pd", "Pd", "Pd", "Pd", "Pd", "Pd", "Pd", "Pd", "Si", "Si", "Si", "Si", "Pd", "Si", "Si", "Si", "Si", "Pd", "Si", "Si", "Si", "Si", "Si", "Si", "Si", "Si", "Si", "Si", "Si", "Si", "Si", "Si", "Si", "Si", "Si", "Si", "Si", "Si", "Si", "Si", "Si", "Si", "Si", "Si", "Si", "Si", "Si", "Si", "Si", "Si", "Si", "Si", "Si", "Si", "Si", "Si", "Si", "Si", "Si", "Si", "Si", "Si", "Si", "Si", "Si", "Si", "Si", "Si", "Si", "Si", "Si", "Si", "Si", "Si", "Si", "Si", "Si", "Si", "Si", "Si", "Si", "Si", "Si", "Si", "Si", "Si", "Si", "Si", "Si", "Si", "Si", "Si", "Si", "Si", "Si", "Si", "Si", "Si", "Si", "Si", "Si", "Si", "Si", "Si", "Si", "Si", "Si", "Si", "Si", "Si", "Si", "Si", "Si", "Si", "Si", "Si", "Si", "Si", "Si", "Si", "Si", "Si", "Si", "Si", "Si", "Si", "Si", "Si", "Si", "Si", "Si", "Si", "Si", "Si", "Si", "Si", "Si", "Si", "Si", "Si", "Si", "Si", "Si", "Si", "Si", "Si", "Pd", "Si", "Si", "Si", "Si", "Pd", "Si", "Si", "Si", "Si", "Pd", "Pd", "Pd", "Pd", "Pd", "Pd", "Pd", "Pd", "Pd", "Pd", "Bi", "Bi", "Bi", "Bi", "Bi", "Bi", "Bi", "Bi", "Bi", "Bi", "Bi", "Bi", "Bi", "Bi", "Bi", "Bi", "Bi", "Bi", "Bi", "Bi", "Pd", "Pd", "Pd", "Pd", "Pd", "Pd", "Pd", "Pd", "Pd", "Pd", "Bi", "Bi", "Bi", "Bi", "Bi", "Bi", "Bi", "Bi", "Bi", "Bi"], "cartesian_positions_angstrom": [[-12.293, 12.78, -16.714], [-2.913, 10.388, -16.513], [-0.274, 0.464, -16.543], [0.345, 7.387, -16.377], [-12.065, 16.4, -16.076], [0.141, 3.876, -15.832], [-3.166, 6.808, -15.902], [-5.782, 13.488, -15.451], [-9.195, 13.664, -15.426], [-6.134, 9.626, -15.308], [-13.871, 14.144, -14.808], [-5.134, 5.261, -14.539], [-1.876, 1.983, -14.629], [1.143, 1.668, -14.409], [-1.087, 5.952, -14.287], [-11.192, 11.796, -14.199], [-4.074, 11.493, -14.143], [-7.74, 11.623, -14.043], [-3.948, 8.66, -13.894], [-11.317, 14.649, -13.873], [1.771, 3.726, -13.248], [-5.701, 7.192, -13.198], [-9.55, 16.058, -13.318], [-1.841, 3.995, -13.119], [-11.884, 17.373, -12.899], [-1.875, 7.582, -12.822], [-13.554, 15.416, -12.818], [-5.798, 12.312, -12.678], [-9.626, 10.811, -12.667], [-1.826, 1.818, -11.828], [-7.582, 7.672, -11.674], [-7.846, 15.438, -11.684], [-3.728, 3.876, -11.617], [0.024, 3.854, -11.611], [-3.888, 7.673, -11.594], [-7.703, 11.545, -11.53], [-11.57, 15.295, -11.525], [3.801, 3.942, -11.472], [-3.881, 9.618, -10.262], [-7.6, 9.58, -10.254], [-7.801, 13.513, -10.262], [-3.844, 5.764, -10.218], [0.01, 5.782, -10.195], [-11.55, 17.297, -10.218], [-11.489, 13.4, -10.195], [0.024, 2.024, -10.1], [-5.775, 13.47, -8.961], [-1.945, 9.618, -8.886], [-9.602, 17.301, -8.873], [-1.93, 5.806, -8.846], [-5.748, 9.621, -8.829], [-1.933, 1.948, -8.782], [-13.42, 17.302, -8.8], [-9.617, 13.451, -8.796], [-5.777, 11.573, -7.52], [-9.604, 11.499, -7.501], [-5.767, 7.685, -7.495], [-1.934, 7.718, -7.487], [-9.62, 15.393, -7.477], [-13.454, 15.364, -7.48], [-1.93, 3.886, -7.464], [1.94, 3.853, -7.457], [-3.853, 11.547, -6.139], [-7.687, 11.537, -6.131], [-3.859, 3.857, -6.118], [-3.852, 7.69, -6.122], [0.014, -0.002, -6.111], [0.001, 3.849, -6.117], [-7.684, 15.381, -6.129], [-11.536, 15.385, -6.115], [-7.693, 9.616, -4.76], [-7.693, 13.462, -4.76], [-3.846, 5.77, -4.76], [-3.846, 9.616, -4.76], [0.0, 1.923, -4.76], [0.0, 5.77, -4.76], [-11.539, 13.462, -4.76], [-11.539, 17.309, -4.76], [-1.923, 9.616, -3.4], [-5.77, 9.616, -3.4], [-1.923, 1.923, -3.4], [-1.923, 5.77, -3.4], [-13.462, 13.462, -3.4], [1.923, 1.923, -3.4], [-9.616, 9.616, -3.4], [-9.616, 13.462, -3.4], [-5.77, 7.693, -2.04], [-5.77, 11.539, -2.04], [-1.923, 3.846, -2.04], [-1.923, 7.693, -2.04], [-13.462, 15.386, -2.04], [1.923, 3.846, -2.04], [-9.616, 11.539, -2.04], [-9.616, 15.386, -2.04], [-3.846, 3.846, -0.68], [-3.846, 7.693, -0.68], [0.0, 0.0, -0.68], [0.0, 3.846, -0.68], [-7.693, 15.386, -0.68], [-11.539, 15.386, -0.68], [-7.693, 7.693, -0.68], [-7.693, 11.539, -0.68], [-3.846, 5.77, 0.68], [-3.846, 9.616, 0.68], [0.0, 1.923, 0.68], [0.0, 5.77, 0.68], [-11.539, 13.462, 0.68], [-11.539, 17.309, 0.68], [-7.693, 9.616, 0.68], [-7.693, 13.462, 0.68], [-1.923, 1.923, 2.04], [-1.923, 5.77, 2.04], [-13.462, 13.462, 2.04], [1.923, 1.923, 2.04], [-9.616, 9.616, 2.04], [-9.616, 13.462, 2.04], [-1.923, 9.616, 2.04], [-5.77, 9.616, 2.04], [-1.923, 3.846, 3.4], [-1.923, 7.693, 3.4], [-13.462, 15.386, 3.4], [1.923, 3.846, 3.4], [-9.616, 11.539, 3.4], [-9.616, 15.386, 3.4], [-5.77, 7.693, 3.4], [-5.77, 11.539, 3.4], [0.0, 0.0, 4.76], [0.0, 3.846, 4.76], [-7.693, 15.386, 4.76], [-11.539, 15.386, 4.76], [-7.693, 7.693, 4.76], [-7.693, 11.539, 4.76], [-3.846, 3.846, 4.76], [-3.846, 7.693, 4.76], [0.016, 1.926, 6.156], [-0.03, 5.767, 6.109], [-11.565, 13.472, 6.132], [-11.528, 17.299, 6.129], [-7.699, 9.612, 6.116], [-7.707, 13.461, 6.108], [-3.84, 5.781, 6.137], [-3.835, 9.605, 6.095], [-5.755, 9.538, 7.435], [-9.629, 13.499, 7.464], [-1.967, 1.963, 7.458], [-5.783, 5.791, 7.467], [-5.79, 13.459, 7.453], [-1.915, 5.816, 7.524], [-13.413, 17.283, 7.547], [-9.633, 17.285, 7.542], [-5.771, 11.437, 8.733], [-9.675, 11.603, 8.801], [1.922, 3.917, 8.831], [-1.93, 7.764, 8.866], [-2.06, 3.872, 8.842], [-5.828, 7.68, 8.875], [-9.514, 15.357, 8.913], [-13.386, 15.354, 8.96], [-11.676, 17.938, 9.814], [-0.048, 3.294, 9.893], [-7.692, 11.363, 10.026], [-0.055, 1.013, 10.216], [-3.837, 7.754, 10.211], [-5.739, 13.436, 10.222], [-3.933, 4.201, 10.286], [-7.815, 7.812, 10.278], [-11.408, 15.035, 10.336], [-7.621, 15.215, 10.37], [-9.694, 16.59, 11.177], [-5.872, 6.873, 11.303], [1.683, 4.268, 11.367], [-4.663, 9.614, 11.462], [-1.775, 3.625, 11.49], [-13.475, 15.735, 11.445], [-3.305, 5.987, 11.715], [-8.024, 13.056, 11.64], [-7.45, 9.848, 11.879], [-10.925, 13.23, 11.86], [-0.416, 6.043, 12.262], [-11.884, 17.713, 12.693], [0.041, 2.077, 12.969], [-5.754, 11.933, 12.879], [-2.654, 8.552, 13.023], [-9.153, 14.926, 13.381], [-9.282, 11.511, 13.619], [-6.008, 8.33, 13.817], [-12.441, 14.569, 13.912], [-3.052, 4.649, 14.236], [-4.383, 10.008, 15.986], [-7.565, 13.077, 15.938], [-10.656, 16.273, 16.167], [1.613, 3.831, 16.211], [-1.412, 6.785, 16.136], [-7.838, 9.679, 16.827], [-10.955, 12.761, 16.872], [-14.106, 15.894, 16.912], [-1.688, 3.367, 16.99], [-4.804, 6.508, 16.88], [-5.848, 11.641, 17.821], [-8.977, 14.732, 17.906], [-12.08, 17.84, 18.041], [0.197, 5.478, 18.082], [-2.834, 8.489, 17.882], [-5.608, 8.825, 18.362], [-8.672, 11.936, 18.325], [-11.806, 15.01, 18.442], [0.558, 2.674, 18.63], [-2.622, 5.68, 18.524], [-3.589, 10.801, 19.452], [-6.678, 13.926, 19.39], [-9.767, 16.965, 19.509], [2.506, 4.668, 19.587], [-0.683, 7.751, 19.641], [-6.99, 10.562, 20.219], [-10.112, 13.52, 20.268], [-13.098, 16.673, 20.468], [-0.998, 4.298, 20.442], [-3.961, 7.451, 20.293]]}}, {"contact_face": "(100)", "contact_strains_percent": [-4.9, -5.2], "area_angstrom2": 88.8, "formula": "Bi32Pd27Si108", "electron_barrier_eV": 0.59, "hole_barrier_eV": 0.53, "interface_energy_J_per_m2": 0.37, "rough_electron_barriers_at_the_semiconductors_upper_and_lower_faces_from_the_field_in_its_middle_eV": [0.65, 0.53], "k_mesh": [6, 2, 1], "largest_force_eV_per_angstrom": 0.093, "relaxation_settled": true, "thickest_mixed_layer_angstrom": 0.5, "contact_atoms": 59, "contact_atoms_over_3.6_angstrom_from_the_semiconductors": 33, "structure_from_the_learned_potential": {"lattice_angstrom": [[3.846, 3.846, 0.0], [-11.539, 11.539, 0.0], [-1.292, 1.608, 39.984]], "species": ["Bi", "Bi", "Bi", "Bi", "Bi", "Bi", "Bi", "Bi", "Pd", "Pd", "Pd", "Pd", "Pd", "Pd", "Pd", "Pd", "Si", "Si", "Si", "Si", "Pd", "Pd", "Si", "Si", "Si", "Si", "Si", "Si", "Si", "Si", "Si", "Si", "Si", "Si", "Si", "Si", "Si", "Si", "Si", "Si", "Si", "Si", "Si", "Si", "Si", "Si", "Si", "Si", "Si", "Si", "Si", "Si", "Si", "Si", "Si", "Si", "Si", "Si", "Si", "Si", "Si", "Si", "Si", "Si", "Si", "Si", "Si", "Si", "Si", "Si", "Si", "Si", "Si", "Si", "Si", "Si", "Si", "Si", "Si", "Si", "Si", "Si", "Si", "Si", "Si", "Si", "Si", "Si", "Si", "Si", "Si", "Si", "Si", "Si", "Si", "Si", "Si", "Si", "Si", "Si", "Si", "Si", "Si", "Si", "Si", "Si", "Si", "Si", "Si", "Si", "Si", "Si", "Si", "Si", "Si", "Si", "Si", "Si", "Si", "Si", "Pd", "Si", "Si", "Si", "Si", "Si", "Si", "Pd", "Pd", "Pd", "Pd", "Pd", "Pd", "Pd", "Pd", "Bi", "Bi", "Bi", "Bi", "Bi", "Bi", "Bi", "Bi", "Bi", "Bi", "Bi", "Bi", "Bi", "Bi", "Bi", "Bi", "Pd", "Pd", "Pd", "Pd", "Pd", "Pd", "Pd", "Pd", "Bi", "Bi", "Bi", "Bi", "Bi", "Bi", "Bi", "Bi"], "cartesian_positions_angstrom": [[-6.714, 14.159, -17.238], [-4.554, 4.52, -16.564], [-3.904, 11.265, -16.475], [-1.312, 5.221, -16.236], [-4.136, 7.88, -15.886], [-7.423, 10.676, -15.815], [1.447, 1.925, -15.786], [-1.895, 1.806, -15.865], [-5.807, 12.864, -14.859], [-7.88, 15.098, -14.889], [-2.209, 9.799, -14.565], [-5.226, 9.887, -14.291], [0.23, 4.006, -14.167], [-3.015, 5.892, -14.094], [-0.124, 6.873, -14.085], [-8.417, 12.606, -13.6], [-9.963, 10.89, -13.247], [-2.063, 7.942, -13.087], [-5.789, 7.821, -13.076], [-1.979, 4.015, -13.062], [-1.211, 1.7, -13.156], [-7.739, 9.841, -12.994], [2.086, 3.13, -12.883], [-5.7, 11.679, -12.791], [0.03, 3.766, -11.686], [-0.085, 7.691, -11.666], [-3.903, 7.716, -11.645], [-7.586, 7.691, -11.535], [-7.623, 15.312, -11.526], [-7.586, 11.73, -11.438], [-0.001, 5.737, -10.312], [-3.864, 5.776, -10.284], [-0.004, 1.907, -10.251], [-7.681, 9.671, -10.213], [-3.823, 9.594, -10.205], [-7.711, 13.537, -10.018], [-1.924, 5.749, -8.924], [1.899, 5.756, -8.899], [-1.901, 9.608, -8.861], [-5.747, 9.641, -8.852], [-9.575, 9.64, -8.788], [1.865, 1.942, -8.782], [-1.933, 3.841, -7.529], [-1.911, 7.668, -7.519], [-5.758, 7.696, -7.501], [1.894, 3.877, -7.47], [-5.745, 11.544, -7.464], [-9.615, 11.557, -7.44], [-7.67, 7.692, -6.116], [-7.677, 11.547, -6.111], [-3.844, 3.84, -6.138], [-3.833, 7.69, -6.137], [-11.556, 11.54, -6.114], [-0.028, 3.852, -6.124], [-7.693, 9.616, -4.76], [-7.693, 13.462, -4.76], [-3.846, 5.77, -4.76], [-3.846, 9.616, -4.76], [0.0, 1.923, -4.76], [0.0, 5.77, -4.76], [-5.77, 5.77, -3.4], [-5.77, 9.616, -3.4], [-1.923, 1.923, -3.4], [-1.923, 5.77, -3.4], [-9.616, 9.616, -3.4], [-9.616, 13.462, -3.4], [-5.77, 7.693, -2.04], [-5.77, 11.539, -2.04], [-1.923, 3.846, -2.04], [-1.923, 7.693, -2.04], [-9.616, 11.539, -2.04], [1.923, 3.846, -2.04], [-3.846, 3.846, -0.68], [-3.846, 7.693, -0.68], [-11.539, 11.539, -0.68], [0.0, 3.846, -0.68], [-7.693, 7.693, -0.68], [-7.693, 11.539, -0.68], [-3.846, 5.77, 0.68], [-3.846, 9.616, 0.68], [0.0, 1.923, 0.68], [0.0, 5.77, 0.68], [-7.693, 9.616, 0.68], [-7.693, 13.462, 0.68], [-1.923, 1.923, 2.04], [-1.923, 5.77, 2.04], [-9.616, 9.616, 2.04], [-9.616, 13.462, 2.04], [-5.77, 5.77, 2.04], [-5.77, 9.616, 2.04], [-1.923, 3.846, 3.4], [-1.923, 7.693, 3.4], [-9.616, 11.539, 3.4], [1.923, 3.846, 3.4], [-5.77, 7.693, 3.4], [-5.77, 11.539, 3.4], [-11.539, 11.539, 4.76], [0.0, 3.846, 4.76], [-7.693, 7.693, 4.76], [-7.693, 11.539, 4.76], [-3.846, 3.846, 4.76], [-3.846, 7.693, 4.76], [0.033, 1.932, 6.116], [0.003, 5.765, 6.15], [-7.675, 9.613, 6.117], [-7.708, 13.467, 6.115], [-3.886, 5.771, 6.108], [-3.862, 9.603, 6.133], [-5.768, 13.456, 7.428], [1.974, 5.743, 7.48], [-1.993, 5.752, 7.495], [1.931, 1.936, 7.519], [-5.77, 9.604, 7.517], [-5.781, 5.758, 7.518], [-9.566, 11.51, 8.797], [-1.899, 3.806, 8.848], [-5.779, 11.566, 8.815], [-1.974, 7.65, 8.895], [-5.87, 7.672, 8.901], [2.047, 3.859, 8.912], [-3.767, 5.381, 9.685], [0.01, 6.738, 10.068], [0.05, 4.308, 10.123], [-7.676, 11.533, 10.177], [-11.352, 11.438, 10.29], [-7.852, 7.889, 10.325], [-3.904, 7.875, 10.283], [0.754, 2.054, 11.334], [-1.888, 3.612, 11.4], [-5.854, 6.956, 11.35], [-1.752, 7.8, 11.429], [2.087, 4.555, 11.453], [-4.671, 9.723, 11.529], [-7.898, 13.362, 11.675], [-7.538, 9.762, 11.757], [-3.522, 5.767, 12.59], [-0.198, 5.76, 12.837], [-9.723, 11.354, 12.838], [-5.783, 11.903, 13.002], [-2.863, 9.185, 13.677], [-0.829, 2.347, 13.738], [2.305, 3.004, 13.923], [-6.039, 8.518, 13.917], [-1.572, 7.819, 16.533], [-4.458, 10.738, 16.548], [-7.261, 13.604, 16.555], [1.278, 4.975, 16.59], [-4.87, 7.376, 17.198], [-7.785, 10.309, 17.164], [0.913, 1.606, 17.227], [-2.026, 4.503, 17.186], [-2.805, 9.456, 18.495], [-5.64, 12.305, 18.558], [2.957, 3.721, 18.503], [-0.002, 6.588, 18.539], [-2.764, 6.628, 18.918], [-5.662, 9.52, 18.86], [-8.447, 12.452, 18.914], [0.129, 3.752, 18.916], [-4.512, 4.879, 20.224], [-7.36, 7.734, 20.224], [-10.231, 10.636, 20.09], [-1.713, 2.037, 20.154], [-4.033, 8.303, 20.812], [-6.855, 11.163, 20.947], [1.713, 2.446, 20.853], [-1.128, 5.362, 20.92]]}, "structure_relaxed_in_r2scan": {"lattice_angstrom": [[3.846, 3.846, 0.0], [-11.539, 11.539, 0.0], [-1.308, 1.657, 39.968]], "species": ["Bi", "Bi", "Bi", "Bi", "Bi", "Bi", "Bi", "Bi", "Pd", "Pd", "Pd", "Pd", "Pd", "Pd", "Pd", "Pd", "Si", "Si", "Si", "Si", "Pd", "Pd", "Si", "Si", "Si", "Si", "Si", "Si", "Si", "Si", "Si", "Si", "Si", "Si", "Si", "Si", "Si", "Si", "Si", "Si", "Si", "Si", "Si", "Si", "Si", "Si", "Si", "Si", "Si", "Si", "Si", "Si", "Si", "Si", "Si", "Si", "Si", "Si", "Si", "Si", "Si", "Si", "Si", "Si", "Si", "Si", "Si", "Si", "Si", "Si", "Si", "Si", "Si", "Si", "Si", "Si", "Si", "Si", "Si", "Si", "Si", "Si", "Si", "Si", "Si", "Si", "Si", "Si", "Si", "Si", "Si", "Si", "Si", "Si", "Si", "Si", "Si", "Si", "Si", "Si", "Si", "Si", "Si", "Si", "Si", "Si", "Si", "Si", "Si", "Si", "Si", "Si", "Si", "Si", "Si", "Si", "Si", "Si", "Si", "Si", "Pd", "Si", "Si", "Si", "Si", "Si", "Si", "Pd", "Pd", "Pd", "Pd", "Pd", "Pd", "Pd", "Pd", "Bi", "Bi", "Bi", "Bi", "Bi", "Bi", "Bi", "Bi", "Bi", "Bi", "Bi", "Bi", "Bi", "Bi", "Bi", "Bi", "Pd", "Pd", "Pd", "Pd", "Pd", "Pd", "Pd", "Pd", "Bi", "Bi", "Bi", "Bi", "Bi", "Bi", "Bi", "Bi"], "cartesian_positions_angstrom": [[-6.722, 14.147, -17.215], [-4.574, 4.568, -16.654], [-3.908, 11.248, -16.44], [-1.19, 5.202, -16.317], [-4.1, 7.884, -15.875], [-7.371, 10.669, -15.804], [1.488, 1.994, -15.79], [-1.845, 1.861, -15.78], [-5.808, 12.855, -14.796], [-7.81, 15.13, -14.848], [-2.167, 9.787, -14.58], [-5.207, 9.87, -14.248], [0.208, 4.048, -14.115], [-2.905, 5.831, -14.229], [-0.098, 6.914, -14.129], [-8.442, 12.629, -13.638], [-9.942, 10.904, -13.195], [-2.094, 7.891, -13.109], [-5.778, 7.783, -13.065], [-2.005, 4.004, -13.011], [-1.169, 1.705, -13.103], [-7.744, 9.836, -12.968], [2.072, 3.142, -12.87], [-5.7, 11.654, -12.755], [0.015, 3.758, -11.659], [-0.136, 7.683, -11.669], [-3.914, 7.719, -11.639], [-7.57, 7.658, -11.535], [-7.625, 15.32, -11.515], [-7.596, 11.738, -11.456], [-0.012, 5.738, -10.31], [-3.873, 5.772, -10.29], [-0.006, 1.904, -10.221], [-7.696, 9.661, -10.226], [-3.83, 9.582, -10.19], [-7.731, 13.53, -10.019], [-1.934, 5.743, -8.922], [1.888, 5.749, -8.893], [-1.902, 9.602, -8.856], [-5.763, 9.639, -8.856], [-9.584, 9.634, -8.8], [1.859, 1.942, -8.768], [-1.94, 3.837, -7.527], [-1.917, 7.664, -7.517], [-5.766, 7.693, -7.503], [1.89, 3.875, -7.458], [-5.754, 11.541, -7.47], [-9.617, 11.548, -7.439], [-7.676, 7.69, -6.118], [-7.68, 11.547, -6.11], [-3.85, 3.84, -6.137], [-3.838, 7.691, -6.138], [-11.557, 11.539, -6.112], [-0.035, 3.852, -6.122], [-7.693, 9.616, -4.76], [-7.693, 13.462, -4.76], [-3.846, 5.77, -4.76], [-3.846, 9.616, -4.76], [0.0, 1.923, -4.76], [0.0, 5.77, -4.76], [-5.77, 5.77, -3.4], [-5.77, 9.616, -3.4], [-1.923, 1.923, -3.4], [-1.923, 5.77, -3.4], [-9.616, 9.616, -3.4], [-9.616, 13.462, -3.4], [-5.77, 7.693, -2.04], [-5.77, 11.539, -2.04], [-1.923, 3.846, -2.04], [-1.923, 7.693, -2.04], [-9.616, 11.539, -2.04], [1.923, 3.846, -2.04], [-3.846, 3.846, -0.68], [-3.846, 7.693, -0.68], [-11.539, 11.539, -0.68], [0.0, 3.846, -0.68], [-7.693, 7.693, -0.68], [-7.693, 11.539, -0.68], [-3.846, 5.77, 0.68], [-3.846, 9.616, 0.68], [0.0, 1.923, 0.68], [0.0, 5.77, 0.68], [-7.693, 9.616, 0.68], [-7.693, 13.462, 0.68], [-1.923, 1.923, 2.04], [-1.923, 5.77, 2.04], [-9.616, 9.616, 2.04], [-9.616, 13.462, 2.04], [-5.77, 5.77, 2.04], [-5.77, 9.616, 2.04], [-1.923, 3.846, 3.4], [-1.923, 7.693, 3.4], [-9.616, 11.539, 3.4], [1.923, 3.846, 3.4], [-5.77, 7.693, 3.4], [-5.77, 11.539, 3.4], [-11.539, 11.539, 4.76], [0.0, 3.846, 4.76], [-7.693, 7.693, 4.76], [-7.693, 11.539, 4.76], [-3.846, 3.846, 4.76], [-3.846, 7.693, 4.76], [0.024, 1.933, 6.122], [-0.002, 5.766, 6.156], [-7.682, 9.618, 6.11], [-7.711, 13.467, 6.114], [-3.864, 5.783, 6.106], [-3.855, 9.604, 6.134], [-5.772, 13.468, 7.426], [1.965, 5.758, 7.491], [-1.98, 5.783, 7.506], [1.931, 1.933, 7.522], [-5.782, 9.639, 7.504], [-5.766, 5.8, 7.493], [-9.575, 11.515, 8.811], [-1.912, 3.826, 8.856], [-5.781, 11.584, 8.824], [-1.94, 7.715, 8.871], [-5.907, 7.712, 8.866], [2.052, 3.862, 8.905], [-3.717, 5.267, 9.822], [0.003, 6.671, 10.091], [0.05, 4.273, 10.091], [-7.677, 11.512, 10.159], [-11.37, 11.458, 10.289], [-7.843, 7.866, 10.313], [-3.922, 7.908, 10.163], [0.687, 2.072, 11.397], [-1.875, 3.54, 11.412], [-5.796, 6.946, 11.324], [-1.823, 7.76, 11.387], [2.042, 4.528, 11.499], [-4.592, 9.682, 11.577], [-7.906, 13.354, 11.668], [-7.534, 9.746, 11.751], [-3.504, 5.716, 12.595], [-0.217, 5.799, 12.88], [-9.72, 11.331, 12.799], [-5.792, 11.884, 12.976], [-2.773, 9.136, 13.678], [-0.891, 2.314, 13.814], [2.288, 2.942, 13.92], [-6.042, 8.542, 13.907], [-1.584, 7.753, 16.542], [-4.447, 10.712, 16.518], [-7.24, 13.597, 16.57], [1.253, 4.953, 16.564], [-4.863, 7.378, 17.203], [-7.772, 10.288, 17.165], [0.953, 1.578, 17.206], [-2.068, 4.47, 17.182], [-2.794, 9.425, 18.464], [-5.627, 12.29, 18.536], [2.955, 3.732, 18.463], [-0.005, 6.549, 18.539], [-2.756, 6.615, 18.954], [-5.626, 9.534, 18.86], [-8.413, 12.458, 18.904], [0.145, 3.727, 18.876], [-4.53, 4.859, 20.206], [-7.344, 7.726, 20.179], [-10.227, 10.64, 20.03], [-1.692, 2.022, 20.137], [-4.036, 8.318, 20.834], [-6.824, 11.183, 20.98], [1.748, 2.438, 20.838], [-1.104, 5.308, 20.894]]}}, {"contact_face": "(11-1)", "contact_strains_percent": [2.2, -3.9], "area_angstrom2": 88.8, "formula": "Bi24Pd19Si94", "electron_barrier_eV": 0.58, "hole_barrier_eV": 0.54, "interface_energy_J_per_m2": 0.63, "depth_of_the_deepest_atom_whose_bonding_differs_from_the_bulks_angstrom": 5.4, "k_mesh": [4, 2, 1], "largest_force_eV_per_angstrom": 0.046, "relaxation_settled": true, "thickest_mixed_layer_angstrom": 2.0, "contact_atoms": 43, "contact_atoms_over_3.6_angstrom_from_the_semiconductors": 25, "structure_from_the_learned_potential": {"lattice_angstrom": [[7.693, 0.0, 0.0], [0.0, 11.539, 0.0], [-2.958, -2.363, 33.056]], "species": ["Bi", "Bi", "Bi", "Bi", "Bi", "Bi", "Bi", "Bi", "Pd", "Pd", "Pd", "Pd", "Pd", "Si", "Si", "Si", "Si", "Si", "Si", "Si", "Si", "Si", "Si", "Si", "Si", "Si", "Si", "Si", "Si", "Si", "Si", "Si", "Si", "Si", "Si", "Si", "Si", "Si", "Si", "Si", "Si", "Si", "Si", "Si", "Si", "Si", "Si", "Si", "Si", "Si", "Si", "Si", "Si", "Si", "Si", "Si", "Si", "Si", "Si", "Si", "Si", "Si", "Si", "Si", "Si", "Si", "Si", "Si", "Si", "Si", "Si", "Si", "Si", "Si", "Si", "Si", "Si", "Si", "Si", "Si", "Si", "Si", "Si", "Si", "Si", "Si", "Si", "Si", "Si", "Si", "Si", "Si", "Si", "Si", "Si", "Si", "Si", "Si", "Si", "Si", "Si", "Si", "Pd", "Pd", "Si", "Si", "Si", "Si", "Si", "Pd", "Pd", "Pd", "Pd", "Bi", "Bi", "Bi", "Bi", "Bi", "Bi", "Bi", "Bi", "Pd", "Pd", "Pd", "Pd", "Bi", "Bi", "Bi", "Bi", "Bi", "Bi", "Bi", "Bi", "Pd", "Pd", "Pd", "Pd"], "cartesian_positions_angstrom": [[1.107, 11.577, -14.098], [4.832, 5.965, -14.173], [6.14, 2.251, -13.972], [2.036, 7.905, -13.747], [6.643, 8.837, -12.684], [0.438, 4.436, -12.356], [3.987, 11.288, -12.099], [3.559, 3.766, -12.0], [6.887, 11.561, -12.004], [4.046, 7.744, -11.808], [5.762, 5.542, -11.424], [6.167, 2.671, -11.196], [1.271, 8.404, -11.004], [0.113, 6.371, -10.355], [3.966, 1.723, -10.214], [3.804, 9.379, -10.177], [3.78, 6.108, -10.177], [0.056, 1.237, -10.121], [7.586, 10.208, -10.124], [1.986, 1.837, -8.929], [5.831, 5.852, -8.925], [1.862, 5.799, -8.88], [5.719, 9.652, -8.817], [1.884, 9.604, -8.839], [5.854, 1.904, -8.792], [1.917, 3.813, -7.574], [5.813, 3.902, -7.534], [1.941, -0.008, -7.468], [5.79, 7.722, -7.485], [1.902, 7.686, -7.452], [5.724, 11.535, -7.427], [3.824, 0.0, -6.08], [3.858, 3.851, -6.175], [3.852, 7.696, -6.127], [-0.004, -0.003, -6.124], [0.021, 3.847, -6.144], [-0.007, 7.692, -6.1], [3.846, 1.923, -4.76], [3.846, 5.77, -4.76], [3.846, 9.616, -4.76], [0.0, 1.923, -4.76], [0.0, 5.77, -4.76], [0.0, 9.616, -4.76], [5.77, 9.616, -3.4], [5.77, 1.923, -3.4], [5.77, 5.77, -3.4], [1.923, 9.616, -3.4], [1.923, 1.923, -3.4], [1.923, 5.77, -3.4], [5.77, 11.539, -2.04], [5.77, 3.846, -2.04], [5.77, 7.693, -2.04], [1.923, 11.539, -2.04], [1.923, 3.846, -2.04], [1.923, 7.693, -2.04], [0.0, 7.693, -0.68], [0.0, 0.0, -0.68], [0.0, 3.846, -0.68], [3.846, 7.693, -0.68], [3.846, 0.0, -0.68], [3.846, 3.846, -0.68], [0.0, 9.616, 0.68], [0.0, 1.923, 0.68], [0.0, 5.77, 0.68], [3.846, 9.616, 0.68], [3.846, 1.923, 0.68], [3.846, 5.77, 0.68], [1.923, 5.77, 2.04], [1.923, 9.616, 2.04], [1.923, 1.923, 2.04], [5.77, 5.77, 2.04], [5.77, 9.616, 2.04], [5.77, 1.923, 2.04], [1.923, 7.693, 3.4], [1.923, 11.539, 3.4], [1.923, 3.846, 3.4], [5.77, 7.693, 3.4], [5.77, 11.539, 3.4], [5.77, 3.846, 3.4], [3.846, 3.846, 4.76], [3.846, 7.693, 4.76], [3.846, 0.0, 4.76], [0.0, 3.846, 4.76], [0.0, 7.693, 4.76], [0.0, 0.0, 4.76], [3.85, 5.766, 6.088], [3.836, 9.603, 6.125], [3.859, 1.927, 6.105], [7.673, 5.762, 6.154], [7.681, 9.605, 6.168], [7.714, 1.938, 6.097], [1.933, 1.947, 7.445], [5.801, 1.955, 7.435], [1.945, 9.564, 7.514], [5.723, 9.565, 7.531], [1.962, 5.73, 7.486], [5.709, 5.858, 7.532], [1.996, 0.022, 8.783], [5.743, 0.022, 8.801], [1.953, 7.652, 8.951], [5.692, 3.764, 8.98], [2.102, 3.721, 9.005], [7.683, 5.645, 8.977], [3.843, 5.549, 9.155], [5.516, 7.76, 9.082], [0.06, 11.28, 10.072], [3.881, 0.664, 10.126], [0.104, 3.562, 10.279], [7.609, 7.81, 10.274], [3.929, 3.047, 10.477], [3.623, 7.968, 10.616], [6.423, 1.719, 10.714], [0.918, 9.578, 11.459], [4.535, 5.65, 11.888], [4.042, 10.289, 12.083], [7.661, 5.544, 12.126], [1.093, 1.087, 12.322], [2.212, 7.665, 13.207], [5.573, 1.851, 13.392], [6.89, 9.686, 13.672], [2.885, 3.881, 13.901], [5.759, 4.502, 14.29], [2.034, 10.369, 14.104], [-0.058, 0.602, 14.892], [3.78, 6.327, 15.121], [2.876, 1.056, 15.617], [6.688, 6.906, 15.49], [4.052, 9.063, 15.837], [0.094, 3.28, 15.777], [0.857, 9.926, 16.793], [4.566, 4.137, 16.924], [1.852, 6.454, 17.167], [5.863, 0.511, 17.167], [4.906, 6.854, 17.702], [0.988, 1.064, 17.744], [6.676, 2.946, 18.398], [2.927, 8.732, 18.448]]}, "structure_relaxed_in_r2scan": {"lattice_angstrom": [[7.693, 0.0, 0.0], [0.0, 11.539, 0.0], [-3.001, -2.392, 33.003]], "species": ["Bi", "Bi", "Bi", "Bi", "Bi", "Bi", "Bi", "Bi", "Pd", "Pd", "Pd", "Pd", "Pd", "Si", "Si", "Si", "Si", "Si", "Si", "Si", "Si", "Si", "Si", "Si", "Si", "Si", "Si", "Si", "Si", "Si", "Si", "Si", "Si", "Si", "Si", "Si", "Si", "Si", "Si", "Si", "Si", "Si", "Si", "Si", "Si", "Si", "Si", "Si", "Si", "Si", "Si", "Si", "Si", "Si", "Si", "Si", "Si", "Si", "Si", "Si", "Si", "Si", "Si", "Si", "Si", "Si", "Si", "Si", "Si", "Si", "Si", "Si", "Si", "Si", "Si", "Si", "Si", "Si", "Si", "Si", "Si", "Si", "Si", "Si", "Si", "Si", "Si", "Si", "Si", "Si", "Si", "Si", "Si", "Si", "Si", "Si", "Si", "Si", "Si", "Si", "Si", "Si", "Pd", "Pd", "Si", "Si", "Si", "Si", "Si", "Pd", "Pd", "Pd", "Pd", "Bi", "Bi", "Bi", "Bi", "Bi", "Bi", "Bi", "Bi", "Pd", "Pd", "Pd", "Pd", "Bi", "Bi", "Bi", "Bi", "Bi", "Bi", "Bi", "Bi", "Pd", "Pd", "Pd", "Pd"], "cartesian_positions_angstrom": [[1.167, 11.52, -14.075], [4.914, 5.956, -14.2], [6.156, 2.204, -13.963], [2.042, 7.948, -13.782], [6.644, 8.794, -12.706], [0.448, 4.434, -12.396], [3.953, 11.256, -12.106], [3.505, 3.789, -12.009], [6.946, 11.519, -11.963], [4.026, 7.717, -11.782], [5.789, 5.53, -11.364], [6.139, 2.676, -11.196], [1.266, 8.392, -11.035], [0.128, 6.362, -10.363], [3.972, 1.728, -10.226], [3.774, 9.348, -10.161], [3.782, 6.07, -10.157], [0.048, 1.272, -10.134], [7.574, 10.154, -10.111], [1.988, 1.843, -8.944], [5.837, 5.828, -8.912], [1.86, 5.802, -8.865], [5.699, 9.623, -8.824], [1.858, 9.598, -8.829], [5.855, 1.92, -8.798], [1.91, 3.809, -7.576], [5.802, 3.892, -7.519], [1.947, -0.003, -7.476], [5.783, 7.699, -7.491], [1.897, 7.688, -7.442], [5.728, 11.529, -7.449], [3.833, 0.002, -6.087], [3.844, 3.852, -6.17], [3.85, 7.695, -6.123], [-0.003, -0.005, -6.132], [0.017, 3.845, -6.14], [-0.016, 7.692, -6.097], [3.846, 1.923, -4.76], [3.846, 5.77, -4.76], [3.846, 9.616, -4.76], [0.0, 1.923, -4.76], [0.0, 5.77, -4.76], [0.0, 9.616, -4.76], [5.77, 9.616, -3.4], [5.77, 1.923, -3.4], [5.77, 5.77, -3.4], [1.923, 9.616, -3.4], [1.923, 1.923, -3.4], [1.923, 5.77, -3.4], [5.77, 11.539, -2.04], [5.77, 3.846, -2.04], [5.77, 7.693, -2.04], [1.923, 11.539, -2.04], [1.923, 3.846, -2.04], [1.923, 7.693, -2.04], [0.0, 7.693, -0.68], [0.0, 0.0, -0.68], [0.0, 3.846, -0.68], [3.846, 7.693, -0.68], [3.846, 0.0, -0.68], [3.846, 3.846, -0.68], [0.0, 9.616, 0.68], [0.0, 1.923, 0.68], [0.0, 5.77, 0.68], [3.846, 9.616, 0.68], [3.846, 1.923, 0.68], [3.846, 5.77, 0.68], [1.923, 5.77, 2.04], [1.923, 9.616, 2.04], [1.923, 1.923, 2.04], [5.77, 5.77, 2.04], [5.77, 9.616, 2.04], [5.77, 1.923, 2.04], [1.923, 7.693, 3.4], [1.923, 11.539, 3.4], [1.923, 3.846, 3.4], [5.77, 7.693, 3.4], [5.77, 11.539, 3.4], [5.77, 3.846, 3.4], [3.846, 3.846, 4.76], [3.846, 7.693, 4.76], [3.846, 0.0, 4.76], [0.0, 3.846, 4.76], [0.0, 7.693, 4.76], [0.0, 0.0, 4.76], [3.852, 5.759, 6.101], [3.841, 9.613, 6.123], [3.848, 1.921, 6.098], [7.676, 5.765, 6.119], [7.683, 9.612, 6.173], [7.695, 1.946, 6.117], [1.937, 1.953, 7.455], [5.762, 1.936, 7.455], [1.953, 9.614, 7.518], [5.721, 9.602, 7.544], [1.998, 5.822, 7.534], [5.67, 5.998, 7.567], [1.991, 0.048, 8.813], [5.747, 0.036, 8.839], [1.927, 7.712, 8.912], [5.609, 3.628, 9.097], [2.132, 3.718, 8.999], [7.589, 4.925, 8.408], [3.888, 5.444, 9.227], [5.525, 7.825, 9.079], [0.056, 11.308, 10.112], [3.872, 0.622, 10.18], [0.2, 3.528, 10.383], [7.645, 7.779, 10.242], [3.828, 2.983, 10.632], [3.612, 8.026, 10.547], [6.418, 1.767, 10.761], [0.868, 9.578, 11.482], [4.616, 5.841, 11.953], [4.053, 10.276, 12.147], [7.733, 5.576, 12.116], [1.161, 1.047, 12.399], [2.206, 7.67, 13.234], [5.626, 1.759, 13.504], [6.879, 9.666, 13.699], [2.978, 3.876, 13.722], [5.844, 4.498, 14.209], [2.071, 10.358, 14.129], [-0.007, 0.522, 14.96], [3.833, 6.287, 15.036], [2.891, 1.087, 15.618], [6.694, 6.911, 15.477], [3.994, 9.103, 15.877], [0.125, 3.257, 15.712], [0.863, 9.889, 16.816], [4.656, 4.095, 16.855], [1.921, 6.325, 17.074], [5.839, 0.462, 17.137], [4.861, 6.848, 17.629], [0.994, 1.04, 17.738], [6.71, 2.925, 18.352], [2.835, 8.634, 18.479]]}}, {"contact_face": "(110)", "contact_strains_percent": [2.7, -4.9], "area_angstrom2": 74.0, "formula": "Bi23Pd16Si90", "electron_barrier_eV": 0.73, "hole_barrier_eV": 0.39, "interface_energy_J_per_m2": 0.67, "k_mesh": [6, 2, 1], "largest_force_eV_per_angstrom": 0.039, "relaxation_settled": true, "thickest_mixed_layer_angstrom": 0.0, "contact_atoms": 39, "contact_atoms_over_3.6_angstrom_from_the_semiconductors": 23, "structure_from_the_learned_potential": {"lattice_angstrom": [[3.846, 3.846, 0.0], [-11.539, 7.693, 0.0], [0.963, -0.096, 37.7]], "species": ["Bi", "Bi", "Pd", "Pd", "Bi", "Bi", "Bi", "Bi", "Bi", "Pd", "Bi", "Pd", "Pd", "Pd", "Si", "Si", "Si", "Si", "Si", "Si", "Si", "Si", "Si", "Si", "Si", "Si", "Si", "Si", "Si", "Si", "Si", "Si", "Si", "Si", "Si", "Si", "Si", "Si", "Si", "Si", "Si", "Si", "Si", "Si", "Si", "Si", "Si", "Si", "Si", "Si", "Si", "Si", "Si", "Si", "Si", "Si", "Si", "Si", "Si", "Si", "Si", "Si", "Si", "Si", "Si", "Si", "Si", "Si", "Si", "Si", "Si", "Si", "Si", "Si", "Si", "Si", "Si", "Si", "Si", "Si", "Si", "Si", "Si", "Si", "Si", "Si", "Si", "Si", "Si", "Si", "Si", "Si", "Si", "Si", "Si", "Si", "Si", "Si", "Si", "Si", "Si", "Si", "Si", "Si", "Pd", "Pd", "Bi", "Pd", "Pd", "Bi", "Bi", "Bi", "Bi", "Pd", "Pd", "Bi", "Bi", "Bi", "Bi", "Pd", "Pd", "Bi", "Bi", "Bi", "Bi", "Pd", "Pd", "Bi", "Bi"], "cartesian_positions_angstrom": [[-3.503, 4.506, -16.812], [-9.24, 8.333, -16.277], [-2.255, 7.131, -16.128], [-8.052, 10.829, -15.904], [-6.974, 5.874, -15.19], [-0.607, 1.925, -14.93], [-0.226, 5.881, -14.553], [-6.151, 9.394, -14.29], [-3.552, 5.955, -13.928], [-9.599, 8.146, -13.231], [2.049, 3.32, -13.101], [-2.124, 3.679, -13.123], [-5.741, 4.164, -13.061], [-5.856, 7.102, -12.792], [-0.301, 3.831, -11.617], [-7.822, 7.774, -11.656], [-11.181, 7.708, -11.534], [-3.824, 7.744, -11.578], [-3.91, 3.833, -11.55], [-0.008, 1.943, -10.228], [-7.717, 5.848, -10.26], [-0.025, 5.729, -10.233], [-7.627, 9.631, -10.208], [-3.828, 5.8, -10.215], [1.942, 1.969, -8.875], [-1.937, 1.897, -8.866], [-5.778, 5.798, -8.884], [-5.744, 9.602, -8.823], [-1.923, 5.77, -8.835], [-9.608, 7.715, -7.509], [-1.93, 3.833, -7.497], [-5.771, 3.868, -7.504], [1.924, 3.852, -7.472], [-5.759, 7.685, -7.471], [3.858, 3.852, -6.127], [-3.835, 7.691, -6.121], [-7.693, 7.696, -6.126], [-0.008, 3.842, -6.124], [-3.851, 3.848, -6.129], [0.0, 1.923, -4.76], [-7.693, 5.77, -4.76], [-7.693, 9.616, -4.76], [0.0, 5.77, -4.76], [-3.846, 5.77, -4.76], [-5.77, 9.616, -3.4], [-1.923, 5.77, -3.4], [-5.77, 5.77, -3.4], [1.923, 1.923, -3.4], [-1.923, 1.923, -3.4], [-9.616, 7.693, -2.04], [-1.923, 7.693, -2.04], [-5.77, 7.693, -2.04], [1.923, 3.846, -2.04], [-1.923, 3.846, -2.04], [-3.846, 7.693, -0.68], [0.0, 3.846, -0.68], [-3.846, 3.846, -0.68], [-7.693, 7.693, -0.68], [3.846, 3.846, -0.68], [-7.693, 5.77, 0.68], [0.0, 5.77, 0.68], [-3.846, 5.77, 0.68], [-7.693, 9.616, 0.68], [0.0, 1.923, 0.68], [-1.923, 5.77, 2.04], [1.923, 1.923, 2.04], [-1.923, 1.923, 2.04], [-5.77, 5.77, 2.04], [-5.77, 9.616, 2.04], [-1.923, 7.693, 3.4], [1.923, 3.846, 3.4], [-1.923, 3.846, 3.4], [-5.77, 7.693, 3.4], [-9.616, 7.693, 3.4], [0.0, 3.846, 4.76], [-7.693, 7.693, 4.76], [3.846, 3.846, 4.76], [-3.846, 3.846, 4.76], [-3.846, 7.693, 4.76], [-0.002, 5.772, 6.115], [-7.68, 9.61, 6.122], [-0.019, 1.916, 6.115], [-3.851, 5.781, 6.125], [-7.688, 5.766, 6.141], [-9.622, 9.594, 7.445], [-1.921, 5.817, 7.472], [-1.939, 1.897, 7.492], [-5.76, 5.763, 7.513], [-5.768, 9.595, 7.512], [-1.942, 3.878, 8.77], [-9.655, 7.7, 8.832], [1.892, 3.778, 8.841], [-5.703, 3.86, 8.907], [-5.767, 7.668, 8.904], [-0.076, 3.803, 10.159], [-3.799, 7.698, 10.265], [-7.72, 11.524, 10.206], [-3.744, 3.877, 10.269], [-7.758, 7.684, 10.229], [-0.56, 1.891, 11.468], [0.266, 5.704, 11.507], [-7.604, 9.61, 11.59], [-3.497, 5.795, 11.686], [-7.834, 5.762, 11.653], [-5.776, 7.292, 11.85], [-1.514, 6.064, 12.979], [1.53, 2.448, 13.136], [-2.072, 1.453, 13.264], [-5.816, 9.753, 13.17], [-5.579, 4.966, 13.406], [-7.675, 7.686, 14.187], [-2.34, 3.94, 14.468], [-11.326, 7.413, 14.936], [-0.294, 2.335, 15.607], [-6.07, 6.183, 15.817], [-4.821, 8.724, 16.096], [0.857, 4.875, 16.028], [-3.723, 5.444, 17.047], [-9.486, 9.199, 17.204], [-2.571, 7.915, 17.633], [3.225, 3.998, 17.648], [-6.934, 6.837, 18.422], [-1.012, 2.862, 18.372], [-6.304, 10.16, 19.05], [-0.572, 6.353, 18.783], [0.888, 1.37, 19.896], [-4.927, 5.272, 19.712], [2.1, 3.904, 20.371], [-3.742, 7.722, 20.187]]}, "structure_relaxed_in_r2scan": {"lattice_angstrom": [[3.846, 3.846, 0.0], [-11.539, 7.693, 0.0], [0.974, -0.118, 37.714]], "species": ["Bi", "Bi", "Pd", "Pd", "Bi", "Bi", "Bi", "Bi", "Bi", "Pd", "Bi", "Pd", "Pd", "Pd", "Si", "Si", "Si", "Si", "Si", "Si", "Si", "Si", "Si", "Si", "Si", "Si", "Si", "Si", "Si", "Si", "Si", "Si", "Si", "Si", "Si", "Si", "Si", "Si", "Si", "Si", "Si", "Si", "Si", "Si", "Si", "Si", "Si", "Si", "Si", "Si", "Si", "Si", "Si", "Si", "Si", "Si", "Si", "Si", "Si", "Si", "Si", "Si", "Si", "Si", "Si", "Si", "Si", "Si", "Si", "Si", "Si", "Si", "Si", "Si", "Si", "Si", "Si", "Si", "Si", "Si", "Si", "Si", "Si", "Si", "Si", "Si", "Si", "Si", "Si", "Si", "Si", "Si", "Si", "Si", "Si", "Si", "Si", "Si", "Si", "Si", "Si", "Si", "Si", "Si", "Pd", "Pd", "Bi", "Pd", "Pd", "Bi", "Bi", "Bi", "Bi", "Pd", "Pd", "Bi", "Bi", "Bi", "Bi", "Pd", "Pd", "Bi", "Bi", "Bi", "Bi", "Pd", "Pd", "Bi", "Bi"], "cartesian_positions_angstrom": [[-3.534, 4.494, -16.797], [-9.396, 8.356, -16.252], [-2.251, 7.183, -16.059], [-8.116, 10.808, -15.926], [-7.045, 5.894, -15.174], [-0.996, 1.921, -15.066], [-0.346, 5.881, -14.416], [-6.226, 9.428, -14.262], [-3.617, 6.002, -13.945], [-9.468, 8.065, -13.153], [2.118, 3.247, -13.132], [-2.146, 3.771, -13.06], [-5.758, 4.168, -13.036], [-5.894, 7.152, -12.825], [-0.266, 3.83, -11.637], [-7.785, 7.76, -11.538], [-11.149, 7.696, -11.539], [-3.846, 7.724, -11.562], [-3.936, 3.839, -11.508], [0.022, 1.936, -10.252], [-7.705, 5.805, -10.218], [-0.01, 5.715, -10.238], [-7.606, 9.655, -10.17], [-3.834, 5.801, -10.188], [1.95, 1.976, -8.872], [-1.914, 1.898, -8.882], [-5.771, 5.779, -8.854], [-5.732, 9.593, -8.786], [-1.911, 5.751, -8.832], [-9.601, 7.722, -7.504], [-1.92, 3.82, -7.497], [-5.764, 3.847, -7.495], [1.93, 3.856, -7.476], [-5.758, 7.674, -7.451], [3.862, 3.853, -6.128], [-3.83, 7.686, -6.114], [-7.693, 7.698, -6.117], [-0.0, 3.844, -6.124], [-3.843, 3.844, -6.128], [0.0, 1.923, -4.76], [-7.693, 5.77, -4.76], [-7.693, 9.616, -4.76], [0.0, 5.77, -4.76], [-3.846, 5.77, -4.76], [-5.77, 9.616, -3.4], [-1.923, 5.77, -3.4], [-5.77, 5.77, -3.4], [1.923, 1.923, -3.4], [-1.923, 1.923, -3.4], [-9.616, 7.693, -2.04], [-1.923, 7.693, -2.04], [-5.77, 7.693, -2.04], [1.923, 3.846, -2.04], [-1.923, 3.846, -2.04], [-3.846, 7.693, -0.68], [0.0, 3.846, -0.68], [-3.846, 3.846, -0.68], [-7.693, 7.693, -0.68], [3.846, 3.846, -0.68], [-7.693, 5.77, 0.68], [0.0, 5.77, 0.68], [-3.846, 5.77, 0.68], [-7.693, 9.616, 0.68], [0.0, 1.923, 0.68], [-1.923, 5.77, 2.04], [1.923, 1.923, 2.04], [-1.923, 1.923, 2.04], [-5.77, 5.77, 2.04], [-5.77, 9.616, 2.04], [-1.923, 7.693, 3.4], [1.923, 3.846, 3.4], [-1.923, 3.846, 3.4], [-5.77, 7.693, 3.4], [-9.616, 7.693, 3.4], [0.0, 3.846, 4.76], [-7.693, 7.693, 4.76], [3.846, 3.846, 4.76], [-3.846, 3.846, 4.76], [-3.846, 7.693, 4.76], [0.001, 5.771, 6.117], [-7.686, 9.615, 6.115], [-0.02, 1.92, 6.117], [-3.85, 5.78, 6.124], [-7.685, 5.769, 6.134], [-9.622, 9.619, 7.446], [-1.922, 5.812, 7.473], [-1.938, 1.9, 7.497], [-5.76, 5.772, 7.511], [-5.769, 9.618, 7.488], [-1.944, 3.874, 8.776], [-9.638, 7.719, 8.807], [1.901, 3.796, 8.862], [-5.713, 3.863, 8.901], [-5.76, 7.699, 8.867], [-0.078, 3.802, 10.173], [-3.812, 7.718, 10.252], [-7.686, 11.565, 10.199], [-3.764, 3.877, 10.261], [-7.735, 7.729, 10.192], [-0.471, 1.904, 11.522], [0.204, 5.708, 11.51], [-7.571, 9.644, 11.545], [-3.54, 5.788, 11.665], [-7.791, 5.81, 11.597], [-5.709, 7.153, 11.897], [-1.579, 6.062, 12.976], [1.655, 2.48, 13.132], [-2.097, 1.487, 13.224], [-5.768, 9.68, 13.104], [-5.522, 4.917, 13.477], [-7.655, 7.651, 14.121], [-2.276, 3.915, 14.441], [-11.216, 7.293, 15.029], [-0.305, 2.218, 15.575], [-6.06, 6.208, 15.824], [-4.769, 8.723, 16.072], [0.852, 4.794, 15.993], [-3.717, 5.469, 17.052], [-9.544, 9.185, 17.252], [-2.53, 7.92, 17.642], [3.176, 3.975, 17.646], [-6.915, 6.833, 18.446], [-1.096, 2.848, 18.294], [-6.312, 10.14, 19.051], [-0.579, 6.316, 18.908], [0.76, 1.322, 19.864], [-4.928, 5.257, 19.736], [2.039, 3.819, 20.317], [-3.708, 7.676, 20.17]]}}], "notes_on_the_results": {"notes": ["in 1 of its 4 cells the two crystals have mixed, so the interface isn't abrupt: the barrier there is that of the mixed layer found, and not of the contact's own crystal and face, and the interface energy includes the heat of that reaction, as far as this thin cell and short search let it go", "the search could add or remove atoms at the chemical potentials given, as if from a reservoir, and the interface energy includes what that gained; had the two crystals been their only source, with pure elements left over, the same cells would give 0.75 J/m², or less if those elements reacted in turn"]}, "run_times": ["structure search with the learned potential PET-MAD, 5 runs (129 to 218 atoms): 498 to 1,224 s each on 16 vCPUs (AMD EPYC).", "r²SCAN relaxation in our DFT code (218 atoms): 568 s on 60 vCPUs (AMD EPYC).", "r²SCAN single point in our DFT code (218 atoms): 1,032 s on 60 vCPUs (AMD EPYC).", "r²SCAN relaxation in our DFT code, 3 runs (129 to 167 atoms): 200 to 248 s each on 16 vCPUs (AMD EPYC, Intel Xeon).", "r²SCAN single point in our DFT code, 3 runs (129 to 167 atoms): 76 to 239 s each on 16 vCPUs (AMD EPYC)."]}